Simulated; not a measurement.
{"step": "Ir(C2H4)2(Cp)* + O* → Ir(C2H4)2* + cyclo[CH(O)CHCHCHCH]*", "abbreviations": {"Cp": "cyclopentadienyl, C5H5"}, "face": "Ir(211)", "about": "Part of a network of reactions for the thermal atomic layer deposition of Ir on itself. The slab was cut from the crystal at rev-vdW-DF2's lattice (a = 3.859 Å), and is 8.5 Å thick, with its lowest 50% of atoms held. It has (111) terraces three atoms wide, between (100) steps. In rev-vdW-DF2's tests of this slab with Cl, CO and an adatom, a finer k-mesh than the energies' moved an energy of adsorption by up to 0.008 eV (0.4%), a wider cell (where the site was the same) by 0.009 eV (0.5%), and more held layers by 0.02 eV (1.2%), where the percentages are of those energies' mean size.", "method": "Plane-wave PAW DFT in our DFT code. rev-vdW-DF2 made the structures and vibrations, from starts that learned potentials proposed, and r²SCAN+rVV10, optB88-vdW and RPBE are single points on those structures. optB88-vdW is close kin to rev-vdW-DF2, so their agreement shows little, and RPBE has no dispersion, so it binds large fragments too weakly. A star marks what is adsorbed. Each fragment is alone in its cell on a clean face, where a film that grows is crowded and rough. Energies are electronic, with no zero-point energy unless they say so. The slab is Ir120, with its lowest 60 atoms held, in a cell of 1.82 nm² by 27.5 Å, with a dipole correction. Its k-mesh is 2×2 shifted for structures and 2×2 shifted for energies, which are extrapolated from a Gaussian smearing of 0.2 eV. Each energy had a search for lower electronic states. rev-vdW-DF2's also tested for a magnet, and the other methods have spin only where it found one. Wavenumbers are with the slab held still, so by the reduced mass the stretch of a bond to one of its atoms is too low, by up to about half where that atom is much the lighter. Reactants and products are each at their lowest found, and apart, from runs that aren't among those timed here. For a metal complex that any cycle doses, a whole silane, H2, O2, O3 and N2O, that is only among the forms in which it lands from the gas. Atoms count as bonded within 1.22 times the sum of their covalent radii plus 0.1 Å, and hollows of different stacking aren't told apart.", "search": "The learned potential PET-MAD began 64 scans, and refined the lowest. Another learned potential climbed from 32 copies of the lowest tops. A second search began from a low pose of Ir(C2H4)2(Cp)* that DFT had relaxed. DFT tried 2 of the lowest paths, and a lower one may exist. Moves between sites and conformers are taken to be faster than the step. One calculator jumped between all these structures, which is the likely cause of any warning on its trajectory's energy.", "known_errors": ["Against 15 barriers of small molecules on Ru, Rh, Ir and NiAl, derived from measurements (three are those of functionals that match molecular beams, one of them RPBE), the mean absolute error was 0.41 eV (46% of the mean size) in rev-vdW-DF2, 0.50 (55%) in r²SCAN+rVV10, 0.35 (39%) in optB88-vdW and 0.16 (18%) in RPBE. On average rev-vdW-DF2 put the 7 from the gas 0.56 eV (77%) too low, the 5 splittings on the surface 0.29 eV (31%) too low and the 3 recombinations 0.28 eV (22%) too high. In rev-vdW-DF2, 29 differences between them of over 0.2 eV (0.87 on average) were 58% off, and 86% had the right sign. So rev-vdW-DF2 missed our pass mark (0.2 eV and 25%, with differences under 50% off and 85% right in sign). RPBE met it. Trends between faces are barely tested. No measured case had a halogen, a precursor or a large ligand, or was on Mo or a silicide.", "In all 26 whole reactions that were checked against tabulated enthalpies (of metal halides, carbonyls and RuO₄), all four methods put the way from the gaseous precursor to the film too far uphill, by a mean 1.6 to 1.9 eV a molecule (47% to 57% of the mean size). Their spread doesn't show this error, and how it's shared among the steps is unknown.", "A random 162 steps were searched again on PET-MAD alone, about three times as hard and from another seed. In rev-vdW-DF2 its top was over 0.1 eV lower (about 14% of a typical barrier) in 24, and that much higher in 11. Only 10 of the lower ones were converged saddles that lead to the products, and those were at most 0.5 eV lower.", "As a test of the program alone, VASP made r²SCAN+rVV10 single points on the same structures for 1099 steps of smaller fragments without spin. Its barriers differed from our DFT code's by a mean 0.004 eV (0.6% of their mean size), and by at most 0.03."], "outcome": "On the lowest proposed path DFT couldn't converge this step's saddle, so the barrier is only an estimate, which may be too high or too low. The top is no stationary point: DFT relaxed it with its reacting coordinates held where PET-MAD's path was highest, and with springs on any other bond within the adsorbate that was about to part. ", "reaction_energy_eV": {"rev-vdW-DF2": 0.07, "r²SCAN+rVV10": 0.08, "optB88-vdW": 0.07, "RPBE": -0.11, "range": "0.19 eV, of values near zero (0.01 eV without RPBE)", "signs": "differ, but only by RPBE's"}, "in_rev-vdW-DF2": {"apart": {"Ir(C2H4)2(Cp)*": "Ir to 5 Ir; C to 1 Ir (×6); H to 1 Ir", "O*": "O to 2 Ir", "Ir(C2H4)2*": "Ir to 5 Ir; C to 2 Ir; H to 1 Ir", "cyclo[CH(O)CHCHCHCH]*": "O to 1 Ir; C to 1 Ir (×4)"}, "at_the_top": {"bonds_to_the_slab_Å": {"Ir1–Ir(s)": [2.56, 2.63, 2.67, 2.68, 2.76], "C5–Ir(s)": [2.12], "C8–Ir(s)": [2.14], "C11–Ir(s)": [2.12], "C14–Ir(s)": [2.15], "O24–Ir(s)": [1.94, 2.02]}, "own_bonds_Å": {"Ir1–C2": 2.12, "C2–C5": 1.5, "Ir1–C11": 2.38, "C8–C11": 1.51, "Ir1–H13": 1.92, "C11–H13": 1.17, "C14–C16": 1.49, "C16–C18": 1.4, "C18–C20": 1.42, "C14–C22": 1.47, "C20–C22": 1.39}, "bader_charge_e": -0.83, "bader_charges_e": {"Ir1": 0.16, "C2": -0.12, "C5": -0.13, "C8": -0.13, "C11": -0.18, "C14": -0.12, "C16": 0.08, "C18": -0.01, "C20": -0.03, "C22": -0.05, "O24": -0.75}, "work_function_eV": {"clean": 5.53, "with_it": 4.67}, "d_band_centre_of_the_bonded_atoms_when_clean_eV": -2.04, "largest_move_of_a_slab_atom_Å": 0.19, "wavenumbers_cm-1": "196i 31 51 66 93 108 110 116 130 137 162 173 184 223 248 260 362 407 432 442 484 492 535 553 571 615 687 696 705 775 787 796 841 891 917 920 928 957 958 962 972 1015 1025 1049 1050 1054 1087 1132 1165 1203 1209 1268 1330 1332 1338 1360 1373 1397 1443 2262 2730 2879 2911 2923 2968 2972 2991 3004 3093 3113 3126 3139"}}, "notes": ["Whatever has over nine atoms other than H is in a wider cell than the rest. Each energy is taken against its own cell's clean slab."], "doubts": ["Some of these results are doubtful; see the notes after them."], "notes_on_the_results": {"doubts": ["Ir(C2H4)2(Cp)* has a ring that lies on the slab, and holds its Ir by only one carbon, so it's well on the way to splitting."]}, "run_times": ["a search for a fragment's poses with the learned potential PET-MAD (143 atoms): 3,011 s on 16 vCPUs (Intel Xeon).", "a search for a step's saddles with the learned potential PET-MAD, 2 runs (144 atoms): 7,627 to 8,746 s each on 16 vCPUs (AMD EPYC, Intel Xeon).", "rev-vdW-DF2 search for a saddle and its ends in our DFT code, with the learned potential PET-MAD choosing the steps (144 atoms): 16,793 s on 16 vCPUs (Intel Xeon).", "rev-vdW-DF2 relaxation of a slab in our DFT code (120 atoms): 117 s on 16 vCPUs (AMD EPYC).", "rev-vdW-DF2 single point on a slab in our DFT code, with a search for lower electronic states, 3 runs (120 to 144 atoms): 104 to 699 s each on 16 vCPUs (AMD EPYC).", "r²SCAN+rVV10 single point on a slab in our DFT code, with a search for lower electronic states, 2 runs (120 to 144 atoms): 276 to 311 s each on 16 vCPUs (AMD EPYC).", "optB88-vdW single point on a slab in our DFT code, with a search for lower electronic states, 2 runs (120 to 144 atoms): 120 to 326 s each on 16 vCPUs (AMD EPYC, Intel Xeon).", "RPBE single point on a slab in our DFT code, with a search for lower electronic states, 2 runs (120 to 144 atoms): 76 to 95 s each on 16 vCPUs (AMD EPYC, Intel Xeon).", "searches for saddles and their ends with a learned potential, and not DFT (144 atoms): 51 s on one shared H100.", "rev-vdW-DF2 force constants of an adsorbate by finite differences in our DFT code, 4 runs (144 atoms): 1,846 to 3,748 s each on 16 vCPUs (AMD EPYC, Intel Xeon)."]}